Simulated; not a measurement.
{"formula": "Gd2Pd2Pb", "space_group": "P4/mbm", "property": "magnetic ground state among collinear orders", "method": {"name": "r²SCAN", "program": "dft", "known_error": "On compounds whose moments are Gd's in our tests, it told rightly whether a magnet has a net moment or is an antiferromagnet in 74 of 88, and gave a net moment to 14 of the 68 antiferromagnets. Its competing phases and elements may have used one too. Put on one zero, their energies agreed within 0.13 meV per atom in nine of ten, but about one magnetic run in fifty ended in another state."}, "notes": ["The moments are spins alone, and a site's is that within a sphere whose radius is about 0.4 of its atom's shortest bond.", "The values with spin–orbit coupling rest on a further run, with no atom moved and the spins started along c. All the others leave it out.", "r²SCAN can choose the wrong magnetic order in a metal."], "caution": "Some of these results are doubtful; see the notes after them.", "structure": {"cell": {"a": 7.824, "c": 3.74}, "sites": [["Gd", "4g", 0.1743, 0.6743, 0], ["Pd", "4h", 0.3749, 0.8749, 0.5], ["Pb", "2b", 0, 0, 0.5]], "relaxed_in": "r²SCAN", "starting_structure": "a measured one from the Crystallography Open Database"}, "values": {"magnetic_order": "antiferromagnetic", "kind_of_order_is_decided_in_this_method": false, "net_moment_μB_per_formula_unit": 0.0, "site_moments_μB": {"Gd": [7.07, -7.07]}, "with_spin_orbit": {"sizes_of_spin_moments_μB": {"Gd": 7.04}}, "without_it_on_the_same_k_points": {"sizes_of_spin_moments_μB": {"Gd": 7.07}}, "list_of_orders": [{"order": "the ground state's order (spins opposed in all of the Gd–Gd pairs at 3.74 Å, all at 3.86 Å and half at 4.09 Å)", "energy_meV_per_magnetic_atom": -0.7}, {"order": "spins opposed in none of the Gd–Gd pairs at 3.74 Å, none at 3.86 Å and half at 4.09 Å", "energy_meV_per_magnetic_atom": -0.6}, {"order": "parallel spins", "energy_meV_per_magnetic_atom": 0}, {"order": "spins opposed in all of the Gd–Gd pairs at 3.74 Å, none at 3.86 Å and none at 4.09 Å", "energy_meV_per_magnetic_atom": 0.6}]}, "measured": ["The measured magnetic order is antiferromagnetic (quoted by Menouer et al., Scientific Reports, 2021).", "A real order can be non-collinear, or repeat over a longer distance than any of the few arrangements that are calculated."], "ground_state": {"method": "r²SCAN", "program": "dft", "energy_above_hull_meV_per_atom": 0}, "notes_on_the_results": {"notes": ["By their coarse meshes of k-points, the list's energies can be several meV off.", "The magnetic order is undecided, since the lowest states are too close to rank with confidence. One of them has a net moment of 14.6 μB per formula unit, and the values are for another. Spins are opposed in all of the Gd–Gd pairs at 3.74 Å and in all at 3.86 Å.", "This is the lowest state found from 11 collinear starts. The list's distances and energies, per Gd, are from rougher runs with fewer k-points, on the structure relaxed from parallel spins. With the full k-points, and relaxed only where that promised a gain, this state lies 2.1 meV per Gd below parallel spins. Relaxing this order promised next to no gain, so its structure is the one to which the parallel start relaxed. The list leaves out further states, from +0.6 up."]}}